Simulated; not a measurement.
{"formula": "MgNi2Pt9", "space_group": "P4/mmm", "property": "electric field gradients and quadrupole couplings", "method": {"name": "r²SCAN", "program": "dft", "known_error": "These runs use the DFT code's usual PAW data, as the ground state did."}, "notes": ["The gradients are for atoms at rest. Vzz is the tensor's principal value of largest size. A coupling is the size of eQVzz/h, for the isotope's tabulated quadrupole moment Q (Stone, IAEA, INDC(NDS)-0833, 2021). A site's number counts its element's sites in the structure's order.", "Spin–orbit coupling is left out, which can move the gradients at and beside Pt. In our tests it moved some heavy elements' by next to nothing, and Bi's in Bi₂Se₃ by over half.", "The gradients are those of the magnetic state, whose order, uneven filling of the orbitals or slight distortion can give a site a gradient or an asymmetry that the structure's symmetry forbids. Where it makes a site's atoms differ, the largest is given. An NQR line leaves out the hyperfine field of that order, which would split it.", "The remaining notes are on the crystal's structure and ground state.", "r²SCAN can give a metal moments that are too large, or that the real one lacks, and can choose the wrong order."], "caution": "Some of these results are doubtful; see the notes after them.", "structure": {"cell": {"a": 3.871, "c": 11.658}, "sites": [["Mg", "1a", 0, 0, 0], ["Ni", "2g", 0, 0, 0.3381], ["Pt", "1c", 0.5, 0.5, 0], ["Pt", "2e", 0, 0.5, 0.5], ["Pt", "2h", 0.5, 0.5, 0.3349], ["Pt", "4i", 0, 0.5, 0.1717]], "relaxed_in": "r²SCAN", "starting_structure": "a calculated one from the Alexandria database"}, "values": {"sites": {"Mg": {"Vzz_1e21_V_per_m2": 0.02}, "Ni": {"Vzz_1e21_V_per_m2": null}, "Pt1": {"Vzz_1e21_V_per_m2": -9.47, "asymmetry": 0.0, "Vzz_axis": "along c"}, "Pt2": {"Vzz_1e21_V_per_m2": -2.67, "asymmetry": 0.28, "Vzz_axis": "at right angles to c"}, "Pt3": {"Vzz_1e21_V_per_m2": -2.98, "asymmetry": 0.0, "Vzz_axis": "along c"}, "Pt4": {"Vzz_1e21_V_per_m2": -5.78, "asymmetry": 0.07, "Vzz_axis": "at right angles to c"}}}, "ground_state": {"method": "r²SCAN", "program": "dft", "energy_above_hull_meV_per_atom": 13, "magnetic_order": "antiferromagnetic"}, "notes_on_the_results": {"notes": ["In 10²¹ V/m², Vzz comes out as +2.02 (asymmetry 0.00) at Ni. That isn't given as a value, since it changes much with the k-points.", "At Pt2, a coarser mesh of k-points changes the gradient by 9%.", "At Pt3, a coarser mesh of k-points changes the gradient by 13%.", "By Löwdin's projections in the DFT code, Pt1's d orbitals hold 9.10 electrons, and dxy + dx²−y² − (dxz + dyz)/2 − dz² is +0.16, with z along the axis of Vzz; Pt3's d orbitals hold 8.97 electrons, and dxy + dx²−y² − (dxz + dyz)/2 − dz² is +0.09, with z along the axis of Vzz; Pt4's d orbitals hold 9.02 electrons, and dxy + dx²−y² − (dxz + dyz)/2 − dz² is +0.12, with z along the axis of Vzz. These counts move charge from anions to cations, so they compare only between sites with like neighbours, and to about 0.03 electron. A positive imbalance makes Vzz more positive, but uneven p orbitals, which aren't counted, often outweigh it.", "The gradient at Pt1, Pt2, Pt3 and Pt4 is what is left of large parts that cancel.", "At Mg, a coarser mesh of k-points may change the gradient by up to a quarter, or by 0.04 × 10²¹ V/m² where it is small.", "We haven't compared a gradient at Pt1, Pt2, Pt3 and Pt4 with measurement, so the known error doesn't cover it.", "At Mg the asymmetry comes out as 0.00, and 25Mg's coupling and highest NQR line as 0.078 and 0.023 MHz. Only Vzz is given as a value, and it shows only that the gradient is near zero, since in a metal so small a one may be mostly the k-mesh's noise."]}, "run_times": {"this_property": ["r²SCAN single point with electric field gradients (24 atoms, 576 k-points, spin-polarised): 88 s on 16 vCPUs (Intel Xeon).", "r²SCAN single point with electric field gradients on a coarser k-mesh as a check (24 atoms, 243 k-points, spin-polarised): 72 s on 16 vCPUs (Intel Xeon).", "r²SCAN single point (24 atoms, 243 k-points, spin-polarised): 50 s on 16 vCPUs (AMD EPYC).", "Together these used 56 vCPU-minutes."]}}